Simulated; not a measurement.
{"formula": "LuVO4", "space_group": "I4_1/a", "property": "band gap", "method": {"name": "HSE06, without phonons or spin–orbit coupling, but for the values that name the coupling", "program": "dft", "known_error": "In our tests on 35 oxides of early transition metals to which it gave over 4 eV, HSE06's gap was always wider than the measured one, mostly an edge of absorption, by 1.0 eV on average."}, "notes": ["The remaining notes are on the crystal's structure and ground state.", "A real form can lie above another if it is made at high pressure or temperature. DFT can also misrank two forms, as r²SCAN puts rutile above anatase, and hcp Co above bcc."], "values": {"band_gap_eV": 4.18, "gap_type": "direct", "valence_top_at": "Γ", "conduction_bottom_at": "Γ", "least_direct_gap_eV": 4.18, "band_gap_with_spin_orbit_eV": 4.17}, "measured": ["Measured on LuVO4 (I41/amd): band gap 3.76 eV (optical absorption).", "Measured on LuVO4 (I41/amd): band gap 3.87 eV (luminescence excitation spectra).", "Measured on LuVO4 (I41/amd): band gap 3.8 eV (single crystal).", "Measured on LuVO4 (I41/amd): band gap 3.79 eV (normal-incidence reflectance maximum)."], "structure": {"origin_choice": 2, "cell": {"a": 4.97, "c": 10.992}, "sites": [["Lu", "4a", 0, 0.25, 0.125], ["V", "4b", 0, 0.25, 0.625], ["O", "16f", 0.1502, 0.006, 0.2938]], "relaxed_in": "r²SCAN", "starting_structure": "a calculated one from the Materials Project"}, "ground_state": {"method": "r²SCAN", "program": "dft", "energy_above_hull_meV_per_atom": 21, "band_gap_eV": 2.94, "magnetic_order": "none"}, "notes_on_the_results": {"notes": ["The gap with spin–orbit coupling is HSE06's, less the 0.01 eV that the coupling takes from the gap in r²SCAN on this structure.", "The remaining notes are on the crystal's structure and ground state.", "The crystal lies 21 meV per atom above another structure of this formula, a measured one (COD 9013518) in space group I4_1/amd."]}, "run_times": {"this_property": ["HSE06 single point with band energies (12 atoms, 75 k-points, bands at 2 k-points): 52 s on 16 vCPUs (Intel Xeon).", "r²SCAN+SOC single point with band energies (12 atoms, 75 k-points, with a search for the band edges): 37 s on 16 vCPUs (AMD EPYC).", "Together these used 24 vCPU-minutes.", "Of these, the runs added for a study of the band edges with spin–orbit coupling used 9.9 vCPU-minutes."]}}